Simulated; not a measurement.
{"formula": "TiRu3Ga2", "space_group": "P4/mmm", "property": "plasma frequency and Fermi velocity", "method": {"name": "r²SCAN", "program": "The DFT code and BoltzTraP2 26.3.1", "known_error": "In our tests on 28 metals, its plasma frequencies missed the measured ones by 13% in the median and were mostly too high, most of all in the magnets Fe and FeSn, at 1.7 and 2.6 times the measured."}, "notes": ["BoltzTraP2 interpolated the bands from 234 irreducible k-points. The sums over the Fermi surface are at 300 K, without spin–orbit coupling. The plasma frequency is Drude's, unscreened. All electrons are taken to have one mean free path λ, which isn't calculated. Correlations that make electrons heavier are left out."], "values": {"plasma_frequency_eV": 5.54, "rms_fermi_velocity_1e5_m_per_s": 4.91, "resistivity_times_mean_free_path_1e-16_ohm_m2": 9.2, "lowest_plasma_frequency_eV": 4.93, "highest_plasma_frequency_eV": 5.82, "resistivity_times_mean_free_path_along_best_axis_1e-16_ohm_m2": 8.78, "resistivity_times_mean_free_path_along_worst_axis_1e-16_ohm_m2": 10.2}, "structure": {"cell": {"a": 3.043, "c": 8.937}, "sites": [["Ti", "1a", 0, 0, 0], ["Ru", "1d", 0.5, 0.5, 0.5], ["Ru", "2h", 0.5, 0.5, 0.169], ["Ga", "2g", 0, 0, 0.3351]], "relaxed_in": "r²SCAN", "starting_structure": "a calculated one from the Alexandria database"}, "ground_state": {"method": "r²SCAN", "program": "dft", "energy_above_hull_meV_per_atom": 34, "magnetic_order": "none"}, "notes_on_the_results": {"notes": ["The plasma frequency is 5.82 eV in the ab plane and 4.93 along c, with a root mean square of 5.54. On their own k-mesh, these sums have 0.67 states per eV and atom at the Fermi level.", "The resistivity times λ is 8.78 × 10⁻¹⁶ Ω m² in the ab plane and 10.2 along c, with a harmonic mean of 9.20."]}, "run_times": {"this_property": ["r²SCAN single point with band energies, 3 runs (6 atoms, 486 k-points): from 9 s (bands at 98 k-points) to 22 s (bands at 320 k-points) on 4 vCPUs (AMD EPYC), summing to 44 s.", "BoltzTraP2, band interpolation and Boltzmann transport, 2 runs (6 atoms, 5 bands): 9 s (98 irreducible k-points) and 10 s (234 irreducible k-points) on 4 vCPUs (AMD EPYC).", "Together these used 4.2 vCPU-minutes."]}}